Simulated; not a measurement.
{"formula": "ZnGa2O4", "space_group": "Imma", "property": "point defect", "of": {"defect": "Cl on O's site", "site": ["O", "8i", 0.2352, 0.25, 0.9979]}, "method": {"name": "r²SCAN supercell at one k-point, searched from several starting structures in PBEsol, relaxed in VASP, given its energies by single points in our DFT code, corrected for its size, and set against HSE06's band edges", "program": "VASP 6.6.1 for the supercells' structures, with our DFT code for their energies, our DFT code for the band edges and the permittivity, and pydefect 0.10.1 for the correction", "known_error": "Twenty donors' levels were 0.15 eV from measured ones on average, but the seven deeper than 0.1 eV were 0.4 off and the worst 1.4; formation energies were 0.5 eV off for Schottky and Frenkel pairs, nearly all in halides, and a like calculation of neutral oxygen vacancies was 0.8 eV off. All those tests but the oxygen vacancies' had VASP's energies for the supercells, and not our DFT code's. The cells weren't relaxed again in our DFT code, which would usually change the energies only slightly."}, "notes": ["Charges from +1 to −1 were calculated, in a supercell of 84 atoms whose images lie 10.2 Å apart. There, at one mean-value k-point, away from Γ, VASP relaxed eleven defect structures with PBEsol, and then, with r²SCAN, the best at each charge that the defect held. A relaxation stops, often at its first step in the second functional, once it is predicted to gain under 4 meV more in the first or 8 meV in the second, and that gain is counted. One that runs out of steps may have up to 50 meV left. The size correction (after Kumagai and Oba) uses a static permittivity of 10.8 to 11.9 by axis. Of two sites it is on the one that is lowest at a charge of +1, by 0.05 eV in PBEsol. Its other charges were started only there, and on another site its levels may differ.", "The remaining notes are on the crystal's structure and ground state.", "The gap of an oxide of Zn, Cd, In or tetravalent Sn in r²SCAN is often half the real one."], "caution": "Some of these results are doubtful; see the notes after them.", "structure": {"cell": {"a": 5.811, "b": 5.934, "c": 8.328}, "sites": [["Zn", "4c", 0.25, 0.25, 0.25], ["Ga", "4a", 0, 0, 0], ["Ga", "4e", 0, 0.25, 0.6347], ["O", "8h", 0, 0.005, 0.2354], ["O", "8i", 0.2352, 0.25, 0.9979]], "relaxed_in": "r²SCAN", "starting_structure": "a guess, made by putting other elements into another crystal's structure, and relaxing or resizing it with learned potentials"}, "values": {"host_band_gap_eV": 3.36, "stable_charges": [1, 0], "further_charges_may_be_stable": true, "transition_levels": [{"charges": "+1/0", "above_valence_band_eV": 3.34, "below_conduction_band_eV": 0.03, "kind": "shallow donor"}], "formation_energy_with_fermi_level_at_valence_band_top_eV": {"+1": -0.62, "0": 2.71}, "formation_energy_with_fermi_level_in_mid_gap_eV": 1.06, "growth_for_these_energies": {"favours_the_defect": "most", "chemical_potentials_from_elements_at_0_K_eV": {"Cl": -2.07, "O": -3.27}, "in_equilibrium_with": ["elemental Zn", "solid ZnO from the Materials Project", "solid ZnCl₂ from the Materials Project"]}}, "ground_state": {"method": "r²SCAN", "program": "our DFT code", "energy_above_hull_meV_per_atom": 57, "magnetic_order": "none"}, "notes_on_the_results": {"notes": ["Aligned by the mean electrostatic potential, HSE06's valence-band top lies 0.99 eV below r²SCAN's, and its conduction-band bottom 0.32 eV above r²SCAN's, whose gap is 2.06 eV with the supercell's settings. Unless it is said below, a deep level stays put while those edges move, so its depth changes by that edge's shift.", "The formation energies and levels are from single points in our DFT code with r²SCAN, at the same k-point, on the structures that VASP relaxed: the perfect cell's and the defect's at a charge of +1. The elements' energies are our DFT code's too, as the chemical potentials are. The structures, the spins, the orbitals that decide which states count and the band masses are VASP's. So are r²SCAN's own gap and band edges above.", "The level (+1/0) is shallow: no deeper state of its electron was found by a search that began in PBEsol, and a hydrogen-like model with a calculated band mass of 0.26 free-electron masses binds it by roughly 0.027 eV.", "At a charge of +1, it has 3 Ga at 2.30 to 2.41 Å and 1 Zn at 2.34 Å, where O had 3 Ga at 1.89 to 2.02 Å and 1 Zn at 2.10 Å, and lies 0.3 Å off the site.", "These energies put the crystal 3 meV per atom above its competing phases of other formulas, which is within the functional's error, so it is taken as level with them, which narrows the chemical potentials' range or fixes them.", "At a charge of −1 the extra electrons spread widely from each of the search's usual starting structures that settled in PBEsol, whose conduction band lies too low. So four distorted starting structures were relaxed again at a k-point where that band lies 0.91 eV higher. None gave a settled structure with those electrons localised in the gap. A DX centre isn't ruled out.", "Cl₂ and O₂ are taken as no richer than at 1000 K and 1 bar, and all else is at 0 K. With the Fermi level less than 0.62 eV above the valence-band top its energy is below zero, so it would form until it had pushed the Fermi level back. The supercell's shape and volume were held, and the strain around this Cl reaches its images, so the formation energies may be too high or too low.", "Only the nearest neighbours are listed, so longer bonds may be left out. HSE06 often makes so wide a gap too narrow, by a few tenths of an eV or, in the widest, by over 2 eV, so levels may lie further from one edge or both than is given, and one just inside the true gap may be missed. The edges' error also passes into the formation energies of charged states, and of those with a shallow or localised carrier.", "The remaining notes are on the crystal's structure and ground state.", "The crystal lies 57 meV per atom above another structure of this formula, one from the Materials Project in space group Fd-3m."]}, "run_times": {"this_property": ["Our DFT code, r²SCAN single point (14 atoms, 4×4×4 k-mesh): 8 s on 4 vCPUs (AMD EPYC).", "Our DFT code, HSE06 single point (14 atoms, 4×4×4 k-mesh): 16 s on 16 vCPUs (AMD EPYC).", "Our DFT code, r²SCAN single point with band energies (14 atoms, 5×5×5 k-mesh, bands at 4 k-points): 12 s on 4 vCPUs (AMD EPYC).", "Our DFT code, r²SCAN DFPT Γ-point phonons, permittivity and Born charges with their ground state (14 atoms, 5×5×5 k-mesh, further k-points of its own for the field's response): 43 s on 16 vCPUs (AMD EPYC).", "pydefect, finite-size charge corrections, 11 runs: 2 to 3 s each on 4 vCPUs, summing to 23 s.", "Our DFT code, r²SCAN single point, 2 runs (84 atoms, 1 k-point): 15 s and 28 s (charged cell) on 4 vCPUs (Intel Xeon).", "Its runs, timed or not, include those on the perfect crystal, and any on an element, but not those behind its hull of competing phases."]}}